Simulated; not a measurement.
{"formula": "CaPd2P", "space_group": "Cmcm", "property": "plasma frequency and Fermi velocity", "method": {"name": "r²SCAN", "program": "The DFT code and BoltzTraP2 26.3.1", "known_error": "In our tests on 28 metals, its plasma frequencies missed the measured ones by 13% in the median and were mostly too high, most of all in the magnets Fe and FeSn, at 1.7 and 2.6 times the measured."}, "notes": ["BoltzTraP2 interpolated the bands from 4808 irreducible k-points. The sums over the Fermi surface are at 300 K, without spin–orbit coupling. The plasma frequency is Drude's, unscreened. All electrons are taken to have one mean free path λ, which isn't calculated. Correlations that make electrons heavier are left out."], "values": {"plasma_frequency_eV": 3.97, "rms_fermi_velocity_1e5_m_per_s": 5.38, "resistivity_times_mean_free_path_1e-16_ohm_m2": 17.6, "lowest_plasma_frequency_eV": 3.41, "highest_plasma_frequency_eV": 4.45, "resistivity_times_mean_free_path_along_best_axis_1e-16_ohm_m2": 15.4, "resistivity_times_mean_free_path_along_worst_axis_1e-16_ohm_m2": 22.9}, "structure": {"cell": {"a": 4.054, "b": 9.962, "c": 6.975}, "sites": [["Ca", "4c", 0, 0.0548, 0.25], ["Pd", "8f", 0, 0.3433, 0.0543], ["P", "4c", 0, 0.7699, 0.25]], "relaxed_in": "r²SCAN", "starting_structure": "a calculated one from the Alexandria database"}, "ground_state": {"method": "r²SCAN", "program": "dft", "energy_above_hull_meV_per_atom": 106, "magnetic_order": "none"}, "notes_on_the_results": {"notes": ["The plasma frequency is 4.45 eV along c, 3.97 along a and 3.41 along b, with a root mean square of 3.97. On their own k-mesh, these sums have 0.37 states per eV and atom at the Fermi level.", "The resistivity times λ is 15.4 × 10⁻¹⁶ Ω m² along c, 16.2 along a and 22.9 along b, with a harmonic mean of 17.6."]}, "run_times": {"this_property": ["r²SCAN single point with band energies (8 atoms, 320 k-points, bands at 102 k-points): 12 s on 4 vCPUs (AMD EPYC).", "r²SCAN single point with band energies, 11 runs (8 atoms, 320 k-points): from 5 s (bands at 264 k-points) to 35 s (bands at 1,602 k-points) on 16 vCPUs, summing to 3.6 min.", "BoltzTraP2, band interpolation and Boltzmann transport, 4 runs (8 atoms, 4 bands): from 4 s (102 irreducible k-points) to 15 s (1,751 irreducible k-points) on 4 vCPUs (Intel Xeon), summing to 29 s.", "BoltzTraP2, band interpolation and Boltzmann transport (8 atoms, 4 bands, 4,808 irreducible k-points): 72 s on 32 vCPUs (AMD EPYC).", "Together these used 98 vCPU-minutes."]}}